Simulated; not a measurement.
{"material": "amorphous Zn₅₂Ga₂₄Al₁₇Zr₇ oxide", "family": "amorphous oxide semiconductors", "design": {"base": "Zn", "second": "Al", "second_percent": 17, "third": "Ga", "third_percent": 24, "fourth": "Zr", "fourth_percent": 7}, "nominal_atomic_percent": {"Al": 7.47, "Ga": 10.55, "O": 56.04, "Zn": 22.86, "Zr": 3.08}, "method": "One cell of this glass, which learned potentials quenched from the melt and DFT then relaxed. One cell's values scatter about the glass's. Springs kept the hot anions from pairing. So fast a quench leaves more disorder than a real glass has, and the composition may really crystallise or unmix. VASP then calculated the cells in r²SCAN+rVV10 at one k-point, without spin. A learned potential proposes how the ions follow a strain or a field, and directions in which it slides are pinned. That can leave one cell's modulus a fifth too high. The moduli are Voigt's averages, an upper bound. Neighbours are counted within 1.32 times the cation's usual distance to its three nearest anions, and their means are over the cations. The mean bond length averages each kind of bond's median. The formation energy is from the elements' crystals and molecules, with no correction. The electrons' responses are plain r²SCAN's. The spectrum is of independent electrons on a finer mesh, with the empty bands raised by HSE06's shift. Tauc's line is fitted where α is 30,000 to 200,000 per cm, and no gap is given where it ends well below the cells' lowest transitions. The index is at 633 nm, from ε∞ in a finite field, with that spectrum's dispersion.", "check_against_measurements": {"summary": "Against measurements on dense films and bulk glasses of oxides and oxynitrides, this method's mean error, and its root-mean-square error in a change, were: density 1% low and 5% (45 cases); Young's modulus 18% low and 21% (29 cases); index 1% high and 3% (34 cases); dielectric constant κ 3% low and 37% (76 cases); Tauc gap 13% low and 23% (31 cases, and 1 with no value). Over amorphous materials of all sorts, they were 1% high and 2% for 50 bond lengths, and 1% high and 13% for 53 coordination numbers. No formation energy or thermal conductivity was compared.", "properties": {"density": {"bar": "met", "least_change_taken_as_resolved": "12%"}, "Young's modulus": {"bar": "missed, with an error in a change of 21% (23% among films), against a bar of 11% and 64% for predicting no change", "least_change_taken_as_resolved": "26%"}, "refractive index": {"bar": "missed, with an error in a change of 4.1% among films, against a bar of 3.5% and 19% for predicting no change", "least_change_taken_as_resolved": "7%"}, "dielectric constant κ": {"bar": "missed, with an error in a change of 37% (45% among films), against a bar of 15% and 90% for predicting no change", "least_change_taken_as_resolved": "57%"}, "mean bond length": {"bar": "missed, with an error in a change of 2.7% among films, against a bar of 2% and 22% for predicting no change", "least_change_taken_as_resolved": "4%"}, "mean coordination number": {"bar": "missed, with an error in a change of 13% (15% among films), against a bar of 10% and 69% for predicting no change", "least_change_taken_as_resolved": "17%"}}}, "atoms_in_the_cell": {"Al": 7, "Ga": 11, "O": 56, "Zn": 23, "Zr": 3}, "density_g_per_cm3": 5.003, "youngs_modulus_gpa": 108.636, "mean_coordination": 4.432, "mean_bond_length_angstrom": 1.931, "formation_energy_ev_per_atom": -2.144, "static_dielectric_constant": 11.368, "refractive_index": 1.914, "bulk_modulus_gpa": 103.251, "shear_modulus_gpa": 41.006, "electronic_dielectric_constant": 3.546, "hse06_gap_between_levels_at_gamma_ev": 3.212, "failures": [], "structure_from_the_learned_potential": {"cubic_cell_side_angstrom": 10.689, "positions_angstrom": {"Al": [[10.573, 10.354, 8.777], [8.938, 2.157, 10.231], [7.566, 10.52, 8.824], [0.275, 10.37, 0.966], [9.476, 7.86, 7.94], [8.368, 4.66, 3.816], [1.065, 9.002, 5.944]], "Ga": [[10.324, 6.727, 4.741], [3.665, 6.281, 9.45], [0.719, 0.732, 4.121], [6.676, 6.365, 9.264], [6.311, 5.903, 1.484], [1.521, 5.035, 1.259], [3.399, 0.022, 0.128], [6.356, 9.697, 5.968], [8.127, 5.52, 6.848], [7.468, 2.987, 7.939], [0.767, 3.684, 4.084]], "O": [[2.551, 1.042, 3.869], [7.503, 6.845, 0.232], [8.952, 9.476, 8.786], [10.192, 0.96, 10.488], [3.892, 8.949, 0.296], [5.371, 5.428, 10.644], [7.778, 5.036, 2.206], [5.954, 2.251, 9.261], [0.107, 9.808, 4.699], [7.849, 7.065, 7.994], [8.327, 1.448, 8.709], [9.46, 7.666, 3.494], [5.385, 0.24, 4.857], [0.169, 2.217, 5.047], [8.041, 9.632, 5.346], [6.565, 2.156, 6.554], [7.789, 2.146, 0.827], [3.506, 2.141, 6.816], [9.281, 3.849, 9.97], [0.992, 4.368, 7.482], [8.911, 3.801, 7.075], [4.573, 0.923, 1.384], [5.371, 8.215, 5.658], [5.207, 6.231, 2.895], [1.296, 9.008, 1.883], [4.094, 9.012, 3.153], [10.597, 5.933, 1.103], [3.713, 4.671, 8.636], [2.204, 6.221, 2.696], [2.511, 6.596, 0.175], [0.855, 9.588, 10.042], [2.608, 7.227, 8.097], [0.168, 9.044, 7.435], [6.958, 8.773, 2.617], [2.277, 4.083, 5.01], [10.326, 0.63, 2.592], [1.895, 0.862, 0.756], [1.319, 7.283, 5.373], [3.773, 0.184, 9.009], [0.682, 1.207, 8.144], [5.139, 3.181, 4.08], [1.493, 3.458, 2.395], [8.249, 2.931, 3.916], [6.667, 10.119, 10.32], [10.119, 4.986, 4.102], [10.56, 6.765, 8.916], [9.427, 9.312, 1.311], [4.099, 5.7, 5.824], [7.38, 5.373, 5.104], [9.654, 6.686, 6.436], [5.135, 7.369, 8.804], [2.545, 9.877, 6.189], [6.207, 10.258, 7.716], [1.498, 3.946, 10.417], [7.394, 0.561, 3.17], [6.759, 4.756, 8.209]], "Zn": [[3.595, 10.139, 4.644], [5.475, 5.083, 4.622], [5.048, 9.268, 9.275], [0.16, 4.799, 9.246], [10.424, 7.671, 1.75], [2.922, 4.113, 7.011], [2.773, 5.92, 4.469], [8.923, 5.17, 0.639], [5.711, 7.84, 3.815], [1.08, 6.291, 7.225], [8.754, 1.799, 2.408], [5.052, 1.363, 7.742], [5.152, 3.888, 9.47], [5.642, 10.324, 2.585], [10.611, 2.822, 6.924], [2.452, 0.621, 7.508], [1.368, 7.829, 9.612], [4.251, 7.29, 6.913], [3.485, 2.507, 4.905], [2.731, 1.949, 2.139], [6.15, 1.339, 0.313], [1.118, 2.136, 10.062], [7.663, 8.778, 0.706]], "Zr": [[2.94, 7.958, 1.841], [8.811, 9.632, 3.533], [6.591, 1.944, 4.597]]}}, "structure_relaxed_by_dft": {"cubic_cell_side_angstrom": 10.64, "positions_angstrom": {"Al": [[10.508, 10.329, 8.767], [8.892, 2.144, 10.168], [7.52, 10.472, 8.796], [0.283, 10.328, 0.971], [9.429, 7.844, 7.909], [8.336, 4.654, 3.79], [1.074, 8.955, 5.937]], "Ga": [[10.298, 6.712, 4.699], [3.645, 6.244, 9.424], [0.741, 0.712, 4.096], [6.638, 6.35, 9.199], [6.258, 5.88, 1.477], [1.521, 5.002, 1.257], [3.347, 0.0, 0.135], [6.357, 9.651, 5.94], [8.091, 5.519, 6.801], [7.435, 2.983, 7.897], [0.761, 3.656, 4.073]], "O": [[2.568, 1.025, 3.849], [7.465, 6.802, 0.219], [8.904, 9.426, 8.784], [10.13, 0.933, 10.424], [3.866, 8.881, 0.294], [5.298, 5.41, 10.597], [7.716, 4.995, 2.188], [5.947, 2.235, 9.225], [0.126, 9.733, 4.671], [7.798, 7.074, 7.929], [8.303, 1.43, 8.643], [9.386, 7.613, 3.454], [5.382, 0.231, 4.822], [0.172, 2.182, 5.036], [8.055, 9.618, 5.344], [6.522, 2.157, 6.513], [7.756, 2.156, 0.821], [3.49, 2.125, 6.787], [9.219, 3.832, 9.888], [0.971, 4.341, 7.449], [8.862, 3.791, 7.001], [4.522, 0.936, 1.39], [5.361, 8.172, 5.638], [5.129, 6.206, 2.874], [1.291, 8.97, 1.895], [4.093, 8.979, 3.137], [10.529, 5.875, 1.104], [3.678, 4.635, 8.6], [2.164, 6.189, 2.706], [2.477, 6.553, 0.195], [0.886, 9.562, 9.999], [2.582, 7.193, 8.063], [0.158, 9.026, 7.413], [6.936, 8.716, 2.604], [2.273, 4.06, 4.998], [10.283, 0.62, 2.577], [1.862, 0.866, 0.771], [1.342, 7.252, 5.351], [3.748, 0.196, 8.976], [0.669, 1.219, 8.112], [5.116, 3.165, 4.029], [1.502, 3.426, 2.386], [8.239, 2.924, 3.906], [6.62, 10.079, 10.287], [10.078, 4.966, 4.078], [10.49, 6.74, 8.894], [9.391, 9.273, 1.291], [4.098, 5.668, 5.815], [7.341, 5.388, 5.054], [9.632, 6.674, 6.404], [5.099, 7.347, 8.757], [2.556, 9.817, 6.188], [6.17, 10.211, 7.687], [1.504, 3.913, 10.364], [7.375, 0.55, 3.134], [6.719, 4.749, 8.158]], "Zn": [[3.596, 10.078, 4.643], [5.447, 5.052, 4.599], [5.01, 9.23, 9.228], [0.163, 4.784, 9.213], [10.376, 7.623, 1.722], [2.897, 4.086, 6.979], [2.777, 5.89, 4.462], [8.854, 5.146, 0.611], [5.706, 7.787, 3.805], [1.059, 6.254, 7.19], [8.732, 1.807, 2.39], [5.03, 1.354, 7.703], [5.123, 3.859, 9.427], [5.616, 10.27, 2.581], [10.546, 2.796, 6.899], [2.432, 0.623, 7.484], [1.356, 7.795, 9.575], [4.212, 7.275, 6.881], [3.482, 2.489, 4.881], [2.775, 1.953, 2.121], [6.111, 1.343, 0.341], [1.121, 2.116, 9.997], [7.636, 8.736, 0.69]], "Zr": [[2.932, 7.905, 1.86], [8.795, 9.59, 3.509], [6.577, 1.939, 4.56]]}}, "run_times": ["melt and quench on the learned potential PET-MAD-S 1.6 (with VASP's single points, to correct its pressure), 6 runs (98 to 100 atoms): 2,153 to 3,814 s each on 16 vCPUs (AMD EPYC).", "r²SCAN+rVV10 relaxation in VASP, 6 runs (98 to 100 atoms): 590 to 2,438 s each on 16 vCPUs (AMD EPYC).", "r²SCAN response to a field in VASP, 4 runs (98 to 100 atoms): 1,212 to 4,156 s each on 16 vCPUs (AMD EPYC, Intel Xeon).", "r²SCAN+rVV10 force constants in VASP, 4 runs (98 to 100 atoms): 967 to 2,176 s each on 16 vCPUs (AMD EPYC, Intel Xeon).", "r²SCAN+rVV10 elastic constants in VASP, 6 runs (98 to 100 atoms): 1,496 to 3,216 s each on 16 vCPUs (AMD EPYC).", "HSE06 levels in VASP, 4 runs (98 to 100 atoms): 226 to 370 s each on 16 vCPUs (AMD EPYC).", "r²SCAN optical spectrum in VASP, 4 runs (98 to 100 atoms): 1,317 to 1,960 s each on 16 vCPUs (AMD EPYC)."]}